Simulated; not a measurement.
{"formula": "NaPbIn2Br6", "space_group": "R3", "property": "orbital make-up of the electronic states", "method": {"name": "r²SCAN+rVV10, with Löwdin's projections of the states", "program": "our DFT code", "known_error": "In our tests on 61 crystals, our DFT code and VASP agreed within 0.05 eV on a centre and 1 point on a share nine times in ten, but another choice of orbitals often changes a share by 10 to 60% of itself, and typically moves a centre by 0.1 eV, or by 0.3 for an early metal's d and 0.7 for a metal's p."}, "notes": ["Our DFT code projects the states on free atoms' orbitals, made orthogonal by Löwdin's method, and our own script averages over energy, so counts and shares are approximate.", "A shell's centre is the mean energy of the middle 80% of its filled states, over all its element's atoms, and its marks are the means around their 10% and 90% points. Its count includes its share of the bonds, so a formally empty shell has one too.", "Energies are from the valence-band top, and states are counted down to −17 eV. A shell may have gaps between its marks, so its centre is a mean and needn't be a level. Weight in a distant band can pull a mark far out, and the centre too.", "The shares of the highest filled and the lowest empty state are means over any states that are degenerate with them. Those within 0.3 eV can differ, since a flatter band nearby can outweigh that state.", "The rest of the states lies in shells that aren't named, such as most elements' outer s, or in no orbital, as between the atoms. Most metals' empty p shells aren't projected on, so their neighbours' counts and shares take in part of that weight.", "These states are calculated without spin–orbit coupling, which would split Br 4p, In 5p and Pb 6p, and could mix or swap the make-up of the band edges.", "The remaining notes are on the crystal's structure and ground state.", "A non-collinear magnetic order, of which none was calculated, may be lower.", "The ground state's two gaps alone don't show whether spin–orbit coupling has inverted the bands.", "Without spin–orbit coupling, the gap in r²SCAN+rVV10 of a compound of Pb, Bi or Po can be far wider than the real one, as it is in PbTe and Bi₂Te₃.", "r²SCAN+rVV10 can choose the wrong magnetic order, or give one to a crystal that really has none."], "caution": "The crystal's structure or ground state is in some doubt; see the notes after the results.", "structure": {"cell": {"a": 7.504, "c": 20.864}, "sites": [["Na", "3a", 0, 0, 0], ["Pb", "3a", 0, 0, 0.4911], ["In", "3a", 0, 0, 0.1914], ["In", "3a", 0, 0, 0.6807], ["Br", "9b", 0.0328, 0.3145, 0.5921], ["Br", "9b", 0.0153, 0.6763, 0.7519]], "relaxed_in": "r²SCAN+rVV10", "starting_structure": "a calculated one from the Alexandria database"}, "values": {"filled_shells": {"Pb 6s": {"electrons_per_atom": 2.0, "centre_eV": -8.33, "lower_mark_eV": -9.3, "upper_mark_eV": -2.5}, "Pb 6p": {"electrons_per_atom": 1.3, "centre_eV": null, "lower_mark_eV": null, "upper_mark_eV": -3.4}, "In 5s": {"electrons_per_atom": 1.7, "centre_eV": -3.78, "lower_mark_eV": -6.7, "upper_mark_eV": -0.5}, "In 5p": {"electrons_per_atom": 1.1, "centre_eV": null, "lower_mark_eV": null, "upper_mark_eV": -3.0}, "Br 4p": {"electrons_per_atom": 5.4, "centre_eV": -3.54, "lower_mark_eV": -5.1, "upper_mark_eV": -2.5}}, "shares_within_0.3_eV_of_the_valence_band_top_percent": {"In 5s": 46, "Br 4p": 42, "In 5p": 4, "Pb 6p": 3, "the rest": 5}, "shares_within_0.3_eV_of_the_conduction_band_bottom_percent": {"In 5s": 48, "Br 4p": 38, "In 5p": 4, "Pb 6p": 4, "the rest": 5}, "shares_of_the_highest_filled_state_percent": {"In 5s": 47, "Br 4p": 41, "In 5p": 5, "Pb 6p": 3, "the rest": 4}, "shares_of_the_lowest_empty_state_percent": {"In 5s": 48, "Br 4p": 36, "In 5p": 5, "Pb 6p": 5, "the rest": 6}}, "ground_state": {"method": "r²SCAN+rVV10", "program": "our DFT code", "energy_above_hull_meV_per_atom": 106, "magnetic_order": "antiferromagnetic"}, "notes_on_the_results": {"notes": ["Part of Pb 6p lies far down, among the s bands, which pull its lower mark down to −15.1 eV, and can pull its centre too, which comes out at −5.39 eV, so neither is given as a value.", "Part of In 5p lies far down, among the s bands, which pull its lower mark down to −15.8 eV, and can pull its centre too, which comes out at −6.40 eV, so neither is given as a value.", "The remaining notes are on the crystal's structure and ground state.", "In its magnetic order, a distortion strains the crystal by up to 0.6% and shifts atoms by up to 0.03 Å, which is averaged out in the structure that is given."]}, "run_times": {"this_property": ["Our DFT code, r²SCAN+rVV10 single point with density of states (20 atoms, 75 k-points, 360-point k-mesh for the density of states, spin-polarised): 3.0 min on 16 vCPUs (AMD EPYC)."]}}